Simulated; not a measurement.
{"reaction": "[Cd(H₂O)₇]²⁺ + C₂H₂N₃⁻ ⇌ [Cd(C₂H₂N₃)(H₂O)₅]⁺ + 2 H₂O", "what": "Binding of C₂H₂N₃⁻, to give Cd(II) with 1 × 1,2,4-triazole, at a net charge of +1", "ligand": {"name": "1,2,4-triazole", "as_a_neutral_molecule": "C₂H₃N₃", "SMILES_without_its_movable_protons,_and_with_its_donors_numbered": "c1[n:3]c[n-:1][n:2]1"}, "about": "An equilibrium in water at 25 °C and infinite dilution, of the sort that decides what wet etches, cleans and polishes dissolve and keep in solution. A complex here has one central atom, and is given in its lowest form found, with whatever number of bound waters that has. Ions and ligands are crossed to fill series, so many of these species would really precipitate, polymerise or react further, or form too slowly to be seen, and none of that is considered.", "series": ["Binding of C₂H₂N₃⁻, to give M(II) with 1 × 1,2,4-triazole, at a net charge of +1", "Binding of L, with a charge of −1, to give Cd(II) with 1 × L, at a net charge of +1", "Binding of C₂H₂N₃⁻, to give Cd(II) with n × 1,2,4-triazole, at a net charge of +2 − n"], "method": {"solvent": "There are two models of the water, both inside a continuum. The fuller one gives each solute 12 explicit outer waters, beyond any that are bound to its centre. The other has no outer waters. The continuum has no hydrogen bonds, and hydrates small or highly charged ions too weakly, so without outer waters a reaction that neutralises charge is often too favourable by many powers of ten.", "structures": "The learned potential OrbMol-v2, with a cheap continuum and corrections from DFT, searched the number of bound waters, the donors, the protons' places, the shape and the conformation. The lowest forms were then relaxed in B3LYP-D4 by PySCF, in C-PCM water with SMD's radii, with def2-SVP on H to F, def2-TZVP on heavier atoms (less the main groups' f functions), and diffuse functions on N, chalcogens and halogens. They were ranked by their free energy in ωB97M-V, the main method, less 8 kJ/mol for each bound water, which is our estimate of its gain from outer waters. The lowest was given outer waters, as were any close second and any likely form with one or two more bound waters, which may last only among outer ones. The lowest of those was then taken, by that method and the potential's vibrations, or by DFT's own where those were in doubt. It's used in every method. The model with no outer waters uses the form from which that cluster was begun, which needn't be its own lowest. Except under its clusters, a species is described below as it is with no outer waters.", "outer_waters": "The learned potential searched about 250 arrangements of the outer waters on that form, and B3LYP-D4 relaxed the whole of the likeliest cluster in which the solute keeps its protons and ligands. Its vibrations are from one-sided differences of DFT's forces, less the potential's estimate of their anharmonic error. A solute X has the chemical potential of X(H₂O)₁₂, less that of (H₂O)₁₂ at a twelfth of the liquid's concentration. One minimum so stands for the liquid's many arrangements. Bound waters may come off as it relaxes, which leaves more than 12 outer ones, and those further ones are subtracted at water's own chemical potential. The solute's conformation isn't searched again among the waters, so it may keep an inner hydrogen bond that they would really open. A free ligand, or an ion with only water's ligands, usually has the mean of two or three independent searches. Any CCSD(T) value with outer waters is ωB97M-V's, plus what CCSD(T) changes in the reaction without them, in which each proton is for this counted as H₃O⁺ less H₂O. There is none if a species has another form among the waters.", "free_energies": "All methods share the terms for nuclear motion: a rigid rotor with B3LYP-D4's unscaled harmonic vibrations, from differences of its forces, with Grimme's free-rotor entropy for modes under about 100 cm⁻¹. Small imaginary wavenumbers, which waters' nearly free turns often give, count as real. The terms include the spin's multiplicity and the symmetry number, which for a complex and its clusters is that of its donors on the nearest ideal polyhedron, halved if it's chiral and its ligand isn't. A linear complex has the whole molecule's, if that is larger. Other forms, conformers and orbital degeneracy aren't counted. Solutes are at 1 mol/L, and water is the pure liquid.", "energies": "Final energies are single points by PySCF, in the def2-TZVPD basis with density fitting, in SMD's continuum of water at 25 °C, with SMD18's radii for Br and I and at least 2 Å for each metal. Elements past Kr have def2's scalar-relativistic core potentials, and there is no other relativity, no spin–orbit coupling and no counterpoise correction. The second continuum is C-PCM, with 1.2 times the van der Waals radii (1.32 Å for H, and at least 2.4 Å for metals) and no surface tensions. The values in a vacuum are on the same structures. There most ions with two or more negative charges don't bind their last electrons, which only the basis holds in. CCSD(T) is a composite estimate of its basis limit in a vacuum, with ωB97M-V's solvation energy added: Hartree–Fock in quadruple zeta, MP2's correlation extrapolated from triple and quadruple zeta (both by PySCF), and Psi4's DLPNO-CCSD(T) less its local MP2 in triple zeta, with its normal cut-offs, but for a tight one on pairs and looser ones on triples. The bases are jun-cc-pV(n+d)Z for H, B to F and Al to Cl, cc-pwCVnZ for the d block, and aug-cc-pwCVnZ less its highest diffuse shell for the heavier p block, with core potentials from Cu on. The d block's outer cores and the heavier p block's d shells are correlated, and other cores are frozen. On 14 small reactions of ours, the local approximation was 0.014 eV (0.6% of their mean size) from canonical CCSD(T) on average, and at most 0.04 eV (3%), and bound every complex a little too weakly.", "water": "With outer waters, a water molecule's chemical potential is the step from (H₂O)₁₂ to (H₂O)₁₃, by the means of about 16 searches of each. Without them, it's that of one molecule in the continuum, at 55.34 mol/L.", "properties": "Charges, spins and Wiberg's bond orders are of ωB97M-V's orbitals in SMD, in intrinsic atomic orbitals that are built on the free atoms' Hartree–Fock orbitals. The frontier levels are that calculation's too, where the lowest empty one is often a diffuse state, and the dipole is about the centre of mass.", "tests": "Of 464 species that were searched again with twice the starts, 13 came out over 14 kJ/mol lower with outer waters, which is 2.5 powers of ten in a constant, and 13 as much higher. The largest fall was 25 kJ/mol. Of 925 searches of outer waters on ions that had several, 1 ended over 25 kJ/mol above their middle one, or the lower of two. Such a stray is left out, but wouldn't be noticed in a complex with a ligand, which nearly always has only one. In 189 reactions with no outer waters, ωB97M-V/def2-QZVPPD was 2.9 kJ/mol from the main method on average (4.2% of their free energies' mean size). In 189 reactions with no outer waters, ωB97M-V by Psi4 was 0.9 kJ/mol from the main method on average (1.3% of their free energies' mean size).", "runs": "The runs below include those on rival forms, whose warnings needn't apply to the forms that are used."}, "results": [{"model": "with 12 outer waters", "equation": "[Cd(H₂O)₇]²⁺ + C₂H₂N₃⁻ ⇌ [Cd(C₂H₂N₃)(H₂O)₅]⁺ + 2 H₂O", "known_error": "Against 553 binding constants that were measured, or follow from measured constants, ωB97M-V's values with 12 outer waters were 2.5 powers of ten off on average (50% of their mean size), with a mean error of +1.8. The other methods' average misses were: PBE0-D3(BJ) 3.3, r²SCAN-D4 2.9, CCSD(T) 2.5 (on 131). Between like-charged cases that differ only in the ion or the ligand, the 2741 changes were off by 67% of their measured mean size, and 92% of the 1754 of a power of ten or more had the right sign. Within one oxidation state, the 2708 changes were off by 67% of their measured mean size, and 92% of the 1736 of a power of ten or more had the right sign. The check of ωB97M-V, whose marks were 2 powers of ten, 50% and 85%, was missed. For the 270 with a ligand that we class, like this one, as binding by one donor, the mean error was +0.3, with a standard deviation of 1.9. For the 137 with this case's charges, the mean error was +1.3, with a standard deviation of 2.0. For the 25 with this ion, the mean error was +1.1, with a standard deviation of 2.6. Too few have this ligand to give an error for those.", "scatter": "Independent searches of one solute's outer waters scatter by about 6 kJ/mol, which here is a standard deviation of about 1.4 in the value.", "log₁₀ K of binding": {"ωB97M-V": 5.8, "PBE0-D3(BJ)": 7.7, "r²SCAN-D4": 6.3, "CCSD(T)": 6.7}, "agreement": "The 4 methods agree in sign, and span 1.9, or 33% of ωB97M-V's value. They share the structures and the model of the water, whose errors aren't in that spread."}, {"model": "with no outer waters", "equation": "[Cd(H₂O)₇]²⁺ + C₂H₂N₃⁻ ⇌ [Cd(C₂H₂N₃)(H₂O)₅]⁺ + 2 H₂O", "known_error": "Against 553 binding constants that were measured, or follow from measured constants, ωB97M-V's values with no outer waters were 9.3 powers of ten off on average (185% of their mean size), with a mean error of +9.3. The other methods' average misses were: PBE0-D3(BJ) 10.0, r²SCAN-D4 10.1, LC-ωPBE-D3(BJ) 10.4, CCSD(T) 9.1 (on 188). Between like-charged cases that differ only in the ion or the ligand, the 2741 changes were off by 121% of their measured mean size, and 93% of the 1754 of a power of ten or more had the right sign. Within one oxidation state, the 2708 changes were off by 120% of their measured mean size, and 93% of the 1736 of a power of ten or more had the right sign. The check of ωB97M-V, whose marks were 2 powers of ten, 50% and 85%, was missed. For the 270 with a ligand that we class, like this one, as binding by one donor, the mean error was +6.9, with a standard deviation of 5.1. For the 137 with this case's charges, the mean error was +7.7, with a standard deviation of 4.2. For the 25 with this ion, the mean error was +6.9, with a standard deviation of 4.5. Too few have this ligand to give an error for those.", "log₁₀ K of binding": {"ωB97M-V": 9.3, "PBE0-D3(BJ)": 11.4, "r²SCAN-D4": 9.5, "LC-ωPBE-D3(BJ)": 11.7, "CCSD(T)": 10.2}, "agreement": "The 5 methods agree in sign, and span 2.4, or 26% of ωB97M-V's value. They share the structures and the model of the water, whose errors aren't in that spread.", "in_another_continuum": {"ωB97M-V in C-PCM": 12.0}}], "free_energy's_parts_kJ_per_mol": {"ωB97M-V energy in a vacuum": -782.5, "ωB97M-V SMD solvation": 732.2, "B3LYP-D4 nuclear motion, with spin and symmetry": -3.0, "total with no outer waters": -53.2, "ωB97M-V change to the model with outer waters": 20.1, "total with 12 outer waters": -33.2}, "species": [{"species": "[Cd(H₂O)₇]²⁺", "spin": "singlet", "coordination_number": 7, "shape": "capped trigonal prismatic", "bonds_to_the_centre": [{"donor": "H₂O", "B3LYP-D4_lengths_Å": [2.363, 2.377, 2.39, 2.394, 2.402, 2.414, 2.434], "ωB97M-V_bond_orders": [0.1, 0.1, 0.09, 0.09, 0.09, 0.09, 0.08]}], "ωB97M-V_charges_e": {"Cd": 1.61, "H₂O, on average": 0.06}, "most_positive_proton": {"on": "O", "ωB97M-V_charge_e": 0.429, "B3LYP-D4_bond_length_Å": 0.971}, "ωB97M-V_levels_eV": {"highest filled": -11.826, "lowest empty": 0.205}, "ωB97M-V_dipole_D": 5.0, "ωB97M-V_SMD_solvation_energy_kJ_per_mol": -905.4, "CCSD_T1_diagnostic": 0.0099, "B3LYP-D4_zero_point_energy_kJ_per_mol": 440.9, "B3LYP-D4_symmetric_stretch_of_the_bonds_to_the_centre_cm⁻¹": 290, "symmetry_number": 2, "searched": {"relaxations by the learned potential": 264, "constitutions ranked by DFT": 12, "forms that DFT began to relax": 7}, "other_forms": [{"form": "[Cd(H₂O)₆]²⁺", "spin": "singlet", "shape": "octahedral", "donors": {"H₂O": 6}, "free_energy_above_it_with_no_outer_waters_kJ_per_mol": {"ωB97M-V": -4.4, "PBE0-D3(BJ)": -9.8, "r²SCAN-D4": -1.4, "LC-ωPBE-D3(BJ)": -11.4}}, {"form": "[Cd(H₂O)₅]²⁺", "spin": "singlet", "shape": "trigonal bipyramidal", "donors": {"H₂O": 5}, "free_energy_above_it_with_no_outer_waters_kJ_per_mol": {"ωB97M-V": 10.3, "PBE0-D3(BJ)": 2.7, "r²SCAN-D4": 17.3, "LC-ωPBE-D3(BJ)": -0.6}}], "forms_compared_with_outer_waters": {"about": "Each is from its own search, and as DFT left it. Their free energies are by ωB97M-V and the learned potential's vibrations, and are unsure by about 10 kJ/mol. ", "forms": [{"form": "[Cd(H₂O)₇]²⁺", "spin": "singlet", "shape": "capped trigonal prismatic", "donors": {"H₂O": 7}, "free_energy_kJ_per_mol": 0}, {"form": "[Cd(H₂O)₆]²⁺", "spin": "singlet", "shape": "octahedral", "donors": {"H₂O": 6}, "free_energy_kJ_per_mol": 0}]}, "its_clusters_with_outer_waters": [{"hydrogen_bonds_given_to_the_outer_waters": 13, "hydrogen_bonds_taken_from_them": 3, "ωB97M-V_charge_on_them_e": 0.59, "B3LYP-D4_bonds_to_the_centre_Å": {"H₂O": [2.393, 2.398, 2.408, 2.408, 2.417, 2.456, 2.457]}, "ωB97M-V_chemical_potential_less_that_with_no_outer_waters_kJ_per_mol": -9.7}, {"hydrogen_bonds_given_to_the_outer_waters": 14, "hydrogen_bonds_taken_from_them": 4, "ωB97M-V_charge_on_them_e": 0.58, "B3LYP-D4_bonds_to_the_centre_Å": {"H₂O": [2.386, 2.4, 2.403, 2.42, 2.434, 2.437, 2.493]}, "ωB97M-V_chemical_potential_less_that_with_no_outer_waters_kJ_per_mol": -15.1}]}, {"species": "C₂H₂N₃⁻", "spin": "singlet", "ωB97M-V_most_negative_donor's_charge_e": -0.59, "ωB97M-V_levels_eV": {"highest filled": -8.718, "lowest empty": 1.542}, "ωB97M-V_dipole_D": 2.23, "ωB97M-V_SMD_solvation_energy_kJ_per_mol": -270.0, "CCSD_T1_diagnostic": 0.0133, "B3LYP-D4_zero_point_energy_kJ_per_mol": 122.0, "symmetry_number": 2, "searched": {"relaxations by the learned potential": 132, "constitutions ranked by DFT": 1, "forms that DFT began to relax": 1}, "its_clusters_with_outer_waters": [{"hydrogen_bonds_given_to_the_outer_waters": 0, "hydrogen_bonds_taken_from_them": 5, "ωB97M-V_charge_on_them_e": -0.41, "ωB97M-V_chemical_potential_less_that_with_no_outer_waters_kJ_per_mol": -3.3}, {"hydrogen_bonds_given_to_the_outer_waters": 0, "hydrogen_bonds_taken_from_them": 5, "ωB97M-V_charge_on_them_e": -0.39, "ωB97M-V_chemical_potential_less_that_with_no_outer_waters_kJ_per_mol": -5.6}, {"hydrogen_bonds_given_to_the_outer_waters": 0, "hydrogen_bonds_taken_from_them": 5, "ωB97M-V_charge_on_them_e": -0.4, "ωB97M-V_chemical_potential_less_that_with_no_outer_waters_kJ_per_mol": -9.1}]}, {"species": "[Cd(C₂H₂N₃)(H₂O)₅]⁺", "spin": "singlet", "coordination_number": 6, "shape": "octahedral", "opposite_each_other": ["H₂O and H₂O", "H₂O and H₂O", "H₂O and ring N (like atom 1) of C₂H₂N₃"], "bonds_to_the_centre": [{"donor": "ring N (like atom 1) of C₂H₂N₃", "B3LYP-D4_lengths_Å": [2.225], "ωB97M-V_bond_orders": [0.21]}, {"donor": "H₂O", "B3LYP-D4_lengths_Å": [2.342, 2.357, 2.38, 2.386, 2.434], "ωB97M-V_bond_orders": [0.11, 0.1, 0.09, 0.09, 0.08]}], "ωB97M-V_charges_e": {"Cd": 1.57, "C₂H₂N₃": -0.77, "H₂O, on average": 0.04}, "most_positive_proton": {"on": "O", "ωB97M-V_charge_e": 0.431, "B3LYP-D4_bond_length_Å": 0.971}, "ωB97M-V_levels_eV": {"highest filled": -9.53, "lowest empty": 0.382}, "ωB97M-V_dipole_D": 17.19, "ωB97M-V_SMD_solvation_energy_kJ_per_mol": -381.6, "CCSD_T1_diagnostic": 0.0119, "B3LYP-D4_zero_point_energy_kJ_per_mol": 442.8, "symmetry_number": 4, "searched": {"relaxations by the learned potential": 528, "constitutions ranked by DFT": 77, "forms that DFT began to relax": 19}, "other_forms": [{"form": "[Cd(C₂H₂N₃)(H₂O)₄]⁺", "spin": "singlet", "shape": "trigonal bipyramidal", "donors": {"ring N (like atom 1) of C₂H₂N₃": 1, "H₂O": 4}, "free_energy_above_it_with_no_outer_waters_kJ_per_mol": {"ωB97M-V": 2.7, "PBE0-D3(BJ)": -0.2, "r²SCAN-D4": 6.1, "LC-ωPBE-D3(BJ)": -1.7}}, {"form": "[Cd(C₂H₃N₃)(OH)(H₂O)₃]⁺", "spin": "singlet", "shape": "trigonal bipyramidal", "donors": {"ring N (like atom 3) of C₂H₃N₃": 1, "H₂O": 3, "OH": 1}, "the_ligands'_movable_protons_are_on": {"ring N (like atom 1)": 1}, "free_energy_above_it_with_no_outer_waters_kJ_per_mol": {"ωB97M-V": 15.2, "PBE0-D3(BJ)": 13.1, "r²SCAN-D4": 18.1, "LC-ωPBE-D3(BJ)": 6.3}}], "B3LYP-D4_harmonic_wavenumbers_cm⁻¹": "31 34 40 51 58 64 69 77 79 91 95 117 123 146 156 171 186 207 248 249 258 290 367 381 386 390 403 462 480 482 488 500 663 698 888 894 920 990 1031 1094 1188 1215 1316 1334 1426 1528 1572 1573 1573 1574 1591 3171 3238 3246 3749 3751 3752 3753 3804 3825 3827 3829 3830", "B3LYP-D4_atoms_Å": "Cd 0.000 0.000 0.000; C -2.726 1.468 1.212; N -3.286 2.688 1.279; C -2.381 3.460 0.632; N -1.328 2.779 0.189; N -1.556 1.486 0.568; H -3.157 0.557 1.627; H -2.491 4.534 0.480; O -0.986 -0.631 -2.073; O 1.261 0.194 2.017; O -0.863 -2.022 0.852; O 1.852 -1.181 -0.813; O 0.957 1.996 -1.011; H -0.318 -0.832 -2.749; H -1.510 0.096 -2.447; H 2.215 0.267 1.850; H 1.028 1.006 2.496; H -0.326 -2.377 1.579; H -0.876 -2.725 0.182; H 2.262 -1.738 -0.131; H 2.560 -0.587 -1.112; H 0.228 2.580 -0.656; H 1.765 2.279 -0.554", "its_clusters_with_outer_waters": [{"hydrogen_bonds_given_to_the_outer_waters": 9, "hydrogen_bonds_taken_from_them": 6, "ωB97M-V_charge_on_them_e": 0.29, "B3LYP-D4_bonds_to_the_centre_Å": {"ring N (like atom 1) of C₂H₂N₃": [2.229], "H₂O": [2.304, 2.384, 2.386, 2.39, 2.509]}, "ωB97M-V_chemical_potential_less_that_with_no_outer_waters_kJ_per_mol": -16.4}], "the_first_cluster's_B3LYP-D4_atoms_Å": "Cd 0.000 0.000 0.000; C -2.868 1.552 0.399; N -3.407 2.671 0.916; C -2.327 3.302 1.428; N -1.189 2.632 1.249; N -1.548 1.495 0.581; H -3.425 0.767 -0.113; H -2.365 4.263 1.942; O -0.027 0.048 -2.389; O 0.941 2.794 3.136; O -0.104 -0.958 2.181; O 2.092 -0.963 -0.052; O 1.259 2.166 -0.145; H 0.547 0.799 -2.682; H 0.416 -0.763 -2.740; H 1.765 2.872 2.614; H 0.214 2.742 2.464; H 0.501 -0.561 2.856; H 0.065 -1.930 2.179; H 2.626 -0.739 0.751; H 2.613 -0.671 -0.848; H 0.566 2.710 0.281; H 2.058 2.264 0.431; O -1.383 -1.867 -0.544; H -1.936 -2.276 0.172; H -1.987 -1.585 -1.269; O 1.812 1.994 -2.785; H 1.650 2.284 -1.857; H 1.816 2.797 -3.355; O -2.676 -0.633 -2.632; H -1.775 -0.247 -2.735; H -2.833 -1.133 -3.447; O 0.916 -3.388 -0.723; H 0.024 -2.971 -0.772; H 1.483 -2.643 -0.419; O 3.476 -0.230 2.179; H 2.851 -0.148 2.941; H 4.235 -0.741 2.498; O -2.638 -3.124 1.510; H -2.799 -2.368 2.121; H -1.770 -3.480 1.794; O 3.322 2.431 1.584; H 4.136 2.902 1.351; H 3.583 1.503 1.796; O 1.495 0.300 3.948; H 1.407 0.169 4.903; H 1.250 1.249 3.756; O -2.708 -0.796 3.048; H -2.722 -0.927 4.008; H -1.751 -0.757 2.807; O 1.364 -2.180 -3.226; H 1.164 -2.672 -4.037; H 1.238 -2.810 -2.481; O 0.095 -3.702 1.960; H 0.589 -4.292 2.549; H 0.489 -3.812 1.065; O 3.308 -0.315 -2.381; H 2.765 -0.986 -2.845; H 2.885 0.542 -2.614; O 1.833 4.179 -4.478; H 1.038 4.732 -4.412; H 2.569 4.792 -4.319"}], "run_times": ["a search by a learned potential (OrbMol-v2, with a cheap continuum), with single points by B3LYP-D4 in C-PCM water in PySCF, 4 runs (3 to 25 atoms): 18 to 487 s each on 8 vCPUs (AMD EPYC).", "relaxation of the likeliest forms by B3LYP-D4 in C-PCM water, in PySCF, 6 runs (16 to 26 atoms): 116 to 1,349 s each on 8 vCPUs (AMD EPYC, Intel Xeon).", "a search by a learned potential (OrbMol-v2, with a cheap continuum), with single points and forces by B3LYP-D4 in C-PCM water in PySCF, 3 runs (23 to 26 atoms): 228 to 1,045 s each on 8 vCPUs (AMD EPYC, Intel Xeon).", "relaxation of the likeliest forms by B3LYP-D4 in C-PCM water, in PySCF, 2 runs (3 to 7 atoms): 17 to 32 s each on 4 vCPUs (AMD EPYC).", "vibrations by B3LYP-D4 in C-PCM water, in PySCF, 2 runs (3 to 7 atoms): 5 to 80 s each on 4 vCPUs (AMD EPYC).", "def2-TZVPD single points in PySCF, in four functionals in SMD water, and in ωB97M-V also in C-PCM and a vacuum, 16 runs (3 to 23 atoms): 11 to 844 s each on 4 vCPUs (AMD EPYC, Intel Xeon).", "vibrations by B3LYP-D4 in C-PCM water, in PySCF, 7 runs (16 to 23 atoms): 158 to 533 s each on 16 vCPUs (AMD EPYC, Intel Xeon).", "a search of outer waters by a learned potential (OrbMol-v2, with a cheap continuum), 9 runs (43 to 62 atoms): 676 to 1,690 s each on 32 vCPUs (AMD EPYC, Intel Xeon).", "relaxation with outer waters by B3LYP-D4 in C-PCM water, in PySCF, 8 runs (43 to 59 atoms): 467 to 903 s each on 16 vCPUs (AMD EPYC, Intel Xeon).", "def2-TZVPD single points in PySCF, in three functionals in SMD water, 4 runs (58 to 62 atoms): 701 to 1,143 s each on 32 vCPUs (AMD EPYC, Intel Xeon).", "def2-TZVPD single points in PySCF, in three functionals in SMD water, 5 runs (43 to 55 atoms): 516 to 1,082 s each on 16 vCPUs (AMD EPYC).", "vibrations with outer waters by B3LYP-D4 in C-PCM water, in PySCF, 10 runs (43 to 62 atoms): 1,155 to 3,113 s each on 32 vCPUs (AMD EPYC, Intel Xeon).", "a search for forms with more bound waters by a learned potential (OrbMol-v2, with a cheap continuum), with single points by B3LYP-D4 in C-PCM water in PySCF (26 atoms): 100 s on 8 vCPUs (AMD EPYC).", "relaxation with outer waters by B3LYP-D4 in C-PCM water, in PySCF (62 atoms): 1,040 s on 32 vCPUs (AMD EPYC)."]}